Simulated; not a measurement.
{"material": "amorphous SiO₂", "defect": "In in place of Si", "method": "These results are calculated by density functional theory, in the hybrid HSE06 unless a key names another functional. The film is modelled by 6 periodic cells, with no surface, which were chosen from 12 for a low energy, a wide gap and few dangling bonds. First the learned potential PET-MAD-S 1.6 quenched them from the melt at about 80 K/ps, with springs to keep hot anions from pairing. r²SCAN then aged each by keeping whichever of over 100 local disturbances lowered it, and r²SCAN+rVV10 relaxed it to zero stress. Plain r²SCAN then relaxed its atoms once more. Each site is a random Si atom of a cell. The film only relaxes about the defect, and isn't melted or annealed with it, so an impurity that was there during growth may be bonded otherwise. Our plane-wave PAW DFT code relaxed each charge at fixed volume and spin, first in r²SCAN (500 eV) from distorted starts and from the neighbouring charges' structures, and then in HSE06 (450 eV) from the best of those, at the k-point (¼, ¼, ¼), with Γ too for the band edges. Spin–orbit coupling and zero-point motion are left out. Charged cells have Kumagai and Oba's correction, and vertical levels that of Gake et al., both in our own code, with the film's dielectric constants from perturbation theory in r²SCAN, at Γ in one to three of its cells.", "known_error": "In our tests, mostly on vacancies, H and main-group guests in oxides and nitrides, a site's thermodynamic level in HSE06 moved by 0.05 eV in VASP at the same structures (root mean square), by 0.2 in a cell four times as large, and by 0.2 with 60% more starts, which moved a mean of six sites by 0.1. Most hardly moved, and a few by 1 eV or more. Those starts moved HSE06's vertical levels by 0.4 eV, and formation energies in both HSE06 and r²SCAN by 0.2, apart from two sites in Si₃N₄. Where we compared them, HSE06's gaps of such cells lay from about 1.5 eV under measured ones (SiO₂ and AlN) to about 1 over (Nb₂O₅), so whether a level near an edge is in a real film's gap isn't settled.", "check_against_measurements": "In HSE06, eleven vertical levels in amorphous oxides were 0.9 eV from measured absorption, photoemission and detrapping energies (root mean square), which misses our bar of 0.6, though an absorption also has the attraction that these leave out. The error in a change was 1.2 eV, against 2.1 for predicting none. HSE06's thermodynamic levels in two silicate glasses failed against redox potentials in melts: under 80% of pairs were in order, and changes were worse than predicting none. A melt compensates each charge and these cells don't, and the errors follow the defect's charge, by about 1 eV for each unit.", "warnings": ["Some of these results are doubtful; see the notes after them."], "definitions": "A level is the Fermi level at which two relaxed charges are equal in energy, whatever barrier lies between them. A vertical level keeps the atoms of its first charge, and has no attraction between electron and hole. Each method's edges are its own highest filled and lowest empty levels of the same cell with nothing added. They can be tail states, and they and the film's own traps can lie on the miscoordinated atoms that a fast quench leaves. U is the level at which a charge gains an electron less that at which it loses one. It is given only at sites where every carrier is on or beside the defect, and the spin on the In changes in both steps with no bond between anions made or broken, so its mean needn't be the difference of the mean levels. A carrier counts as spread if under about half of it lies in a sphere of 15 atoms' volume. So small a cell can't hold a shallow, hydrogen-like state. A state with no unpaired electron is spin-restricted. Each method has its own state of each charge, which is the lowest that it found, except that one with a spread carrier has to be 0.7 eV lower to count, and one with a carrier trapped elsewhere 0.5 eV. Charges that weren't tried can be lower, as the film itself can trap further carriers. A bond is any contact within 0.45 Å of the covalent radii's sum that no third atom bridges at over 80°. Formation energies have the Fermi level at the method's own valence edge, and exchange atoms with tetragonal In and Si. They leave out what the glass itself gained, where undoing the defect shows a gain. If the In held all the change, its formal valence would be the charge plus 4. An atom's spin or share is that in its Voronoi cell.", "charges_tried": ["0", "−1", "−2"], "charges_left_out_as_too_large_for_the_cell": ["−3"], "site": "2 of 6", "place_angstrom": [10.8, 6.07, 4.03], "bonds_of_the_Si_that_was_there_in_r2scan": "O at 1.62, O at 1.63, O at 1.63, O at 1.63 Å", "the_host_cells_atoms_by_number_of_bonds_in_r2scan": {"O": {"2": 72}, "Si": {"4": 36}}, "structure_before_relaxing_made_from_the_r2scan_host": {"lattice_angstrom": [[11.727, 0.015, -0.007], [0.015, 11.403, 0.171], [-0.007, 0.171, 11.573]], "positions_angstrom": {"O1": [3.82, 2.45, 1.67], "O2": [4.86, 1.62, 11.24], "O3": [5.85, 9.45, 1.54], "O4": [7.17, 10.68, 3.38], "O5": [0.85, 3.22, 7.81], "O6": [8.36, 8.76, 2.03], "O7": [6.43, 3.31, 5.99], "O8": [9.11, 4.17, 11.43], "O9": [11.18, 3.27, 10.03], "O10": [3.22, 9.47, 1.35], "O11": [8.32, 3.77, 4.19], "O12": [1.16, 5.36, 11.24], "O13": [7.91, 1.78, 7.53], "O14": [8.79, 6.46, 0.84], "O15": [11.63, 5.28, 2.88], "O16": [5.78, 6.83, 11.23], "O17": [3.09, 5.37, 9.44], "O18": [7.32, 2.04, 10.7], "O19": [3.64, 5.29, 0.4], "O20": [8.17, 5.28, 6.36], "O21": [9.35, 11.15, 6.89], "O22": [2.46, 0.52, 0.26], "O23": [4.16, 6.84, 4.23], "O24": [1.59, 3.27, 2.78], "O25": [9.71, 1.6, 11.51], "O26": [4.35, 0.02, 2.32], "O27": [10.11, 4.2, 7.78], "O28": [1.82, 3.36, 5.32], "O29": [9.74, 2.1, 5.67], "O30": [3.39, 2.97, 7.4], "O31": [10.5, 1.63, 8.13], "O32": [2.71, 7.66, 7.98], "O33": [7.91, 6.12, 9.99], "O34": [2.26, 5.29, 6.94], "O35": [10.15, 9.5, 11.03], "O36": [11.37, 3.28, 1.02], "O37": [10.45, 6.17, 10.46], "O38": [9.48, 6.71, 3.33], "O39": [6.07, 1.78, 3.05], "O40": [0.41, 8.67, 6.94], "O41": [2.91, 10.07, 10.35], "O42": [8.49, 11.21, 10.05], "O43": [2.39, 10.21, 7.74], "O44": [5.48, 5.63, 2.1], "O45": [10.49, 5.0, 5.21], "O46": [3.56, 0.79, 8.89], "O47": [9.61, 8.83, 5.98], "O48": [8.69, 1.38, 3.32], "O49": [3.83, 4.37, 3.79], "O50": [10.86, 8.05, 1.54], "O51": [5.88, 4.16, 11.47], "O52": [2.65, 8.63, 5.55], "O53": [0.72, 6.24, 8.84], "O54": [0.58, 7.9, 10.9], "O55": [0.8, 9.96, 0.5], "O56": [4.88, 9.89, 8.46], "O57": [7.2, 9.56, 7.13], "O58": [11.51, 7.32, 4.8], "O59": [6.25, 5.4, 4.52], "O60": [7.83, 11.16, 0.94], "O61": [7.63, 8.71, 10.56], "O62": [7.03, 0.81, 5.27], "O63": [10.34, 6.71, 7.13], "O64": [10.8, 2.86, 3.47], "O65": [5.33, 1.24, 7.14], "O66": [3.54, 1.84, 4.09], "O67": [5.32, 2.93, 9.14], "O68": [4.46, 9.29, 3.81], "O69": [5.12, 8.33, 6.26], "O70": [9.31, 9.15, 8.58], "O71": [6.15, 7.63, 8.66], "O72": [2.7, 3.19, 10.94], "Si73": [8.33, 0.85, 11.11], "Si74": [0.28, 6.41, 10.38], "Si75": [0.06, 3.68, 2.53], "Si76": [5.88, 2.74, 10.65], "Si77": [4.47, 9.85, 2.3], "Si78": [5.82, 8.86, 7.63], "Si79": [11.47, 8.79, 0.22], "Si80": [9.37, 1.3, 7.03], "Si81": [6.67, 1.8, 6.49], "Si82": [3.46, 10.57, 8.91], "Si83": [10.33, 3.1, 11.4], "Si84": [8.88, 9.63, 10.06], "Si85": [6.84, 7.34, 10.1], "Si86": [11.11, 3.1, 8.43], "Si87": [3.4, 1.83, 0.23], "Si88": [8.82, 9.66, 7.13], "Si89": [2.02, 8.8, 7.04], "Si90": [7.33, 9.98, 1.93], "Si91": [4.92, 5.55, 3.63], "Si92": [2.36, 10.31, 0.25], "Si93": [4.12, 8.26, 4.99], "Si94": [10.93, 7.91, 6.2], "Si95": [4.49, 1.52, 2.82], "Si96": [7.23, 0.81, 3.68], "Si97": [7.3, 4.45, 5.26], "Si98": [9.41, 2.56, 4.17], "Si99": [9.04, 5.75, 11.09], "Si100": [2.69, 3.24, 3.97], "Si101": [2.24, 6.15, 8.3], "Si102": [2.64, 4.81, 10.9], "Si103": [4.38, 2.0, 8.19], "Si104": [9.36, 7.51, 1.93], "Si105": [5.25, 5.38, 0.51], "Si106": [9.77, 5.28, 6.65], "Si107": [2.07, 3.68, 6.87], "In108": [10.8, 6.07, 4.03]}}, "gap_in_hse06_ev": 7.51, "gap_in_r2scan_ev": 6.36, "levels": [{"charges": "0/−1", "above_valence_edge_in_hse06_ev": 1.93, "below_conduction_edge_in_hse06_ev": 5.58, "above_valence_edge_in_r2scan_ev": 1.2, "notes_on_hse06": ["Here the spin changes on the atoms beside the In, and hardly on the In itself."]}, {"charges": "−1/−2", "above_valence_edge_in_hse06_ev": 7.66, "below_conduction_edge_in_hse06_ev": -0.15, "above_valence_edge_in_r2scan_ev": 6.62, "notes_on_hse06": ["Here it lies above the conduction edge, so charge −2 is at best metastable."]}], "vertical_levels": [{"from_charge": "0", "to_charge": "−1", "above_valence_edge_in_hse06_ev": 4.24, "below_conduction_edge_in_hse06_ev": 3.27}, {"from_charge": "−1", "to_charge": "0", "above_valence_edge_in_hse06_ev": 0.71, "below_conduction_edge_in_hse06_ev": 6.8}, {"from_charge": "−2", "to_charge": "−1", "above_valence_edge_in_hse06_ev": 5.4, "below_conduction_edge_in_hse06_ev": 2.11}], "states_in_hse06": [{"charge": "0", "unpaired_electrons": 1, "carriers": "on or beside the defect", "lowest_of_the_charges_tried_at_fermi_levels": "below 1.93 eV", "formation_energy_in_r2scan_ev": 6.91, "bonds_of_the_added_In": "O at 1.98, O at 1.98, O at 2.08, O at 2.11 Å", "atoms_with_most_spin": [{"atom": "O58", "spin": 0.53, "from_the_added_atom_angstrom": 2.1, "bonds": "Si at 1.64, In at 2.11 Å"}, {"atom": "O45", "spin": 0.45, "from_the_added_atom_angstrom": 2.1, "bonds": "Si at 1.65, In at 2.08 Å"}], "other_minima": [{"uncorrected_energy_over_this_in_hse06_ev": 0.1, "unpaired_electrons": 1}], "unpaired_electrons_tried_in_either_method": [1], "starts": {"HSE06": 3, "r²SCAN": 9}, "largest_force_ev_per_angstrom": 0.009, "relaxed_positions_of_atoms_that_moved_over_0.15_angstrom": {"O5": [0.59, 3.31, 7.69], "O6": [8.33, 9.05, 1.58], "O7": [6.68, 3.31, 5.79], "O8": [9.25, 4.17, 11.6], "O11": [8.63, 4.1, 4.15], "O13": [7.79, 1.67, 7.51], "O15": [11.42, 5.11, 2.33], "O18": [7.32, 2.16, 10.47], "O21": [9.3, 11.17, 6.7], "O27": [9.85, 4.19, 8.05], "O29": [9.6, 2.22, 5.7], "O30": [3.1, 2.89, 7.56], "O36": [11.46, 2.79, 1.02], "O38": [9.08, 7.24, 3.35], "O40": [0.42, 8.67, 7.12], "O45": [10.75, 5.01, 5.71], "O46": [3.71, 0.71, 8.88], "O48": [8.6, 1.59, 3.33], "O50": [10.8, 8.2, 1.55], "O58": [11.55, 7.02, 5.24], "O60": [7.44, 11.41, 0.84], "O63": [10.19, 6.78, 7.5], "O65": [5.19, 1.47, 6.94], "O70": [9.35, 9.29, 8.52], "Si73": [8.17, 0.91, 11.02], "Si75": [0.08, 3.54, 2.4], "Si86": [10.95, 3.07, 8.47], "Si90": [7.2, 10.14, 1.8], "Si94": [10.91, 7.85, 6.5], "Si97": [7.44, 4.59, 5.2], "Si104": [9.24, 7.75, 1.85], "Si106": [9.73, 5.34, 6.95], "Si107": [1.92, 3.71, 6.89], "In108": [10.45, 5.89, 3.85]}}, {"charge": "−1", "unpaired_electrons": 0, "lowest_of_the_charges_tried_at_fermi_levels": "above 1.93 eV", "formation_energy_in_r2scan_ev": 8.11, "correction_included_in_hse06_ev": 0.3, "bonds_of_the_added_In": "O at 1.99, O at 2.00, O at 2.03, O at 2.04 Å", "unpaired_electrons_tried_in_either_method": [0], "starts": {"HSE06": 1, "r²SCAN": 9}, "largest_force_ev_per_angstrom": 0.011, "relaxed_positions_of_atoms_that_moved_over_0.15_angstrom": {"O5": [0.71, 3.29, 7.74], "O6": [8.33, 8.92, 1.75], "O8": [9.25, 4.15, 11.57], "O15": [11.65, 5.11, 2.29], "O27": [9.97, 4.25, 7.94], "O30": [3.24, 2.91, 7.49], "O36": [11.51, 2.82, 0.95], "O38": [9.21, 6.98, 3.35], "O40": [0.41, 8.74, 7.15], "O45": [10.66, 4.75, 5.44], "O58": [11.75, 7.55, 4.93], "O60": [7.59, 11.32, 0.9], "Si75": [0.11, 3.52, 2.37], "In108": [10.93, 6.06, 3.89]}}, {"charge": "−2", "unpaired_electrons": 1, "carriers": "on or beside the defect", "formation_energy_in_r2scan_ev": 14.73, "correction_included_in_hse06_ev": 1.33, "bonds_of_the_added_In": "O at 2.10, O at 2.11, O at 2.15, O at 2.47 Å", "atoms_with_most_spin": [{"atom": "In108", "spin": 0.53}, {"atom": "O15", "spin": 0.13, "from_the_added_atom_angstrom": 2.1, "bonds": "Si at 1.58, In at 2.10 Å"}, {"atom": "O58", "spin": 0.13, "from_the_added_atom_angstrom": 2.1, "bonds": "Si at 1.57, In at 2.11 Å"}], "unpaired_electrons_tried_in_either_method": [1], "starts": {"HSE06": 1, "r²SCAN": 11}, "largest_force_ev_per_angstrom": 0.051, "relaxed_positions_of_atoms_that_moved_over_0.15_angstrom": {"O3": [5.91, 9.5, 1.72], "O4": [7.36, 10.9, 3.38], "O5": [0.72, 3.22, 7.7], "O7": [6.36, 3.5, 6.07], "O8": [9.27, 4.13, 11.6], "O11": [8.15, 3.83, 4.19], "O15": [11.52, 5.08, 1.97], "O20": [8.19, 5.44, 6.29], "O23": [4.1, 6.98, 4.16], "O25": [9.69, 1.52, 11.29], "O30": [3.26, 2.92, 7.48], "O33": [7.92, 5.99, 10.13], "O36": [11.57, 2.72, 0.86], "O39": [6.17, 1.9, 2.91], "O41": [3.02, 10.05, 10.46], "O45": [10.34, 4.42, 5.13], "O48": [8.82, 1.69, 3.36], "O49": [3.73, 4.51, 3.8], "O58": [11.71, 8.07, 4.59], "O59": [6.15, 5.54, 4.56], "O62": [6.98, 1.03, 5.19], "O63": [10.62, 6.58, 6.57], "O64": [10.9, 2.87, 3.35], "O66": [3.67, 1.98, 4.07], "O68": [4.49, 9.44, 3.96], "Si75": [0.1, 3.54, 2.25], "Si77": [4.53, 9.93, 2.43], "Si81": [6.63, 1.96, 6.44], "Si83": [10.4, 2.98, 11.34], "Si86": [10.99, 3.17, 8.36], "Si94": [11.01, 8.06, 5.99], "Si95": [4.6, 1.62, 2.8], "Si96": [7.4, 1.06, 3.63], "Si97": [7.25, 4.61, 5.26], "Si98": [9.59, 2.96, 4.29], "Si99": [9.1, 5.7, 11.24], "Si106": [9.8, 5.2, 6.42], "In108": [11.52, 6.13, 3.79]}}], "notes_on_the_results": {"warnings": ["HSE06 often shares a hole between two O in silica, as at five of our six sites of Al there, where spin resonance finds it on one."]}}